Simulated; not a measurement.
{"formula": "ScMnB4", "space_group": "Pbam", "property": "plasma frequency and Fermi velocity", "method": {"name": "r²SCAN", "program": "The DFT code and BoltzTraP2 26.3.1", "known_error": "In our tests on 28 metals, its plasma frequencies missed the measured ones by 13% in the median and were mostly too high, most of all in the magnets Fe and FeSn, at 1.7 and 2.6 times the measured."}, "notes": ["BoltzTraP2 interpolated the bands from 1950 irreducible k-points. The sums over the Fermi surface are at 300 K, without spin–orbit coupling. The plasma frequency is Drude's, unscreened. All electrons are taken to have one mean free path λ, which isn't calculated. Correlations that make electrons heavier are left out.", "These are the figures of the magnetic order that is given, and can change much with that order.", "The remaining notes are on the crystal's structure and ground state.", "r²SCAN can give a metal moments that are too large, or that the real one lacks, and can choose the wrong order."], "values": {"plasma_frequency_eV": 2.59, "rms_fermi_velocity_1e5_m_per_s": 3.0, "resistivity_times_mean_free_path_1e-16_ohm_m2": 23.8, "lowest_plasma_frequency_eV": 2.41, "highest_plasma_frequency_eV": 2.9, "resistivity_times_mean_free_path_along_best_axis_1e-16_ohm_m2": 20.3, "resistivity_times_mean_free_path_along_worst_axis_1e-16_ohm_m2": 26.6}, "structure": {"cell": {"a": 5.809, "b": 11.235, "c": 3.231}, "sites": [["Sc", "4g", 0.129, 0.1491, 0], ["Mn", "4g", 0.1328, 0.4123, 0], ["B", "4h", 0.0229, 0.694, 0.5], ["B", "4h", 0.1154, 0.5482, 0.5], ["B", "4h", 0.1336, 0.9684, 0.5], ["B", "4h", 0.2103, 0.8137, 0.5]], "relaxed_in": "r²SCAN", "starting_structure": "a calculated one from the Open Quantum Materials Database"}, "ground_state": {"method": "r²SCAN", "program": "dft", "energy_above_hull_meV_per_atom": 0, "magnetic_order": "antiferromagnetic"}, "notes_on_the_results": {"notes": ["The plasma frequency is 2.90 eV along a, 2.43 along b and 2.41 along c, with a root mean square of 2.59. On their own k-mesh, these sums have 0.25 states per eV and atom at the Fermi level.", "The resistivity times λ is 20.3 × 10⁻¹⁶ Ω m² along a, 25.6 along c and 26.6 along b, with a harmonic mean of 23.8."]}, "run_times": {"this_property": ["r²SCAN single point with band energies, 10 runs (24 atoms, 396 k-points, spin-polarised): from 35 s (bands at 105 k-points) to 69 s (bands at 650 k-points) on 16 vCPUs (AMD EPYC), summing to 8.6 min.", "BoltzTraP2, band interpolation and Boltzmann transport, 4 runs (24 atoms, 12 bands): from 4 s (105 irreducible k-points) to 27 s (1,950 irreducible k-points) on 4 vCPUs (AMD EPYC), summing to 43 s.", "Together these used 2.3 vCPU-hours."]}}